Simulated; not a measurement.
{"formula": "Na2CeSb2S6", "space_group": "C2/m", "property": "electric field gradients and quadrupole couplings", "method": {"name": "r²SCAN+rVV10", "program": "dft", "known_error": "In our tests on 74 crystals, 83 quadrupole couplings of various elements lay typically 10% from the measured ones, and within 25% four times in five, though small ones can be far off."}, "notes": ["The gradients are for atoms at rest. Vzz is the tensor's principal value of largest size. A coupling is the size of eQVzz/h, for the isotope's tabulated quadrupole moment Q (Stone, IAEA, INDC(NDS)-0833, 2021). A site's number counts its element's sites in the structure's order.", "Spin–orbit coupling is left out, which can move the gradients at and beside Ce and Sb. In our tests it moved some heavy elements' by next to nothing, and Bi's in Bi₂Se₃ by over half.", "The remaining notes are on the crystal's structure and ground state.", "r²SCAN leaves the 4f electron of trivalent Ce at the Fermi level, which can make an insulator a metal. A partly filled 4f shell has several states in r²SCAN, and a calculation can end in one that is up to 0.1 eV per atom above the lowest.", "Without spin–orbit coupling, a narrow gap in r²SCAN+rVV10 of a compound of Sb, Te, Hg or Tl can be too wide as well as too narrow."], "caution": "The crystal's structure or ground state is in some doubt; see the notes after the results.", "values": {"sites": {"Na": {"Vzz_1e21_V_per_m2": 0.27, "asymmetry": 0.36, "isotope": "23Na", "quadrupole_coupling_size_MHz": 0.69, "highest_NQR_line_MHz": 0.352}, "Ce": {"Vzz_1e21_V_per_m2": null}, "Sb": {"Vzz_1e21_V_per_m2": 4.07, "asymmetry": 0.19, "Vzz_axis": "towards a neighbouring S", "isotope": "121Sb", "quadrupole_coupling_size_MHz": 53.5, "highest_NQR_line_MHz": 15.9}, "S1": {"Vzz_1e21_V_per_m2": -6.54, "asymmetry": 0.03, "isotope": "33S", "quadrupole_coupling_size_MHz": 11.0, "highest_NQR_line_MHz": 5.49}, "S2": {"Vzz_1e21_V_per_m2": -7.3, "asymmetry": 0.27, "isotope": "33S", "quadrupole_coupling_size_MHz": 12.3, "highest_NQR_line_MHz": 6.2}}}, "structure": {"cell": {"a": 6.912, "b": 11.99, "c": 6.978, "beta": 109.97}, "sites": [["Na", "4g", 0, 0.1684, 0], ["Ce", "2c", 0, 0, 0.5], ["Sb", "4h", 0, 0.3308, 0.5], ["S", "4i", 0.2452, 0, 0.2719], ["S", "8j", 0.2408, 0.17, 0.7259]], "relaxed_in": "r²SCAN+rVV10", "starting_structure": "a calculated one from the Alexandria database"}, "ground_state": {"method": "r²SCAN+rVV10", "program": "dft", "energy_above_hull_meV_per_atom": 65, "magnetic_order": "none"}, "notes_on_the_results": {"notes": ["In 10²¹ V/m², Vzz comes out as +9.14 (asymmetry 0.47) at Ce. That isn't given as a value, since the f shell may be partly filled, and this calculation can't be relied on for which of its orbitals are filled.", "By Löwdin's projections, Sb's p orbital along the axis of Vzz holds 0.73 electrons, and the two across it 0.75 each on average. These counts move charge from anions to cations, so they compare only between sites with like neighbours, and to about 0.03 electron. In our tests an imbalance of under 0.2 electron followed the gradient poorly.", "The remaining notes are on the crystal's structure and ground state.", "Its Ce comes out tetravalent, with no moment, which is doubtful in a compound without N, O, F or Cl: in our tests Ce was trivalent in all 30 such compounds that had a gap and a measured structure, though most of their formulas ask for that. So the real crystal, if it exists, may have moments on Ce, and then a narrower gap or none, whatever the method's usual error."]}, "run_times": {"this_property": ["r²SCAN+rVV10 single point with electric field gradients (11 atoms, 160 k-points): 11 s on 16 vCPUs (Intel Xeon).", "r²SCAN+rVV10 single point (11 atoms, 160 k-points): 19 s on 16 vCPUs (Intel Xeon).", "Together these used 8.0 vCPU-minutes."]}}